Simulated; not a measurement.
{"formula": "BaNi3FeO8", "space_group": "C2/m", "property": "refractive index and optical absorption", "method": {"name": "r²SCAN+U by independent particles, moved to HSE06's gap, without excitons, local fields, phonons or spin–orbit coupling", "program": "dft", "known_error": "We have no test on magnets, and in our tests on 54 other crystals with direct gaps over 1.2 eV, it missed the refractive index measured below the gap by 3% on average."}, "notes": ["The onsets share the error of HSE06's gap. In our tests on 44 magnetic insulators of 3d metals, HSE06 missed the measured gap, mostly an edge of absorption, by 0.7 eV on average, and was usually too wide.", "The remaining notes are on the crystal's structure and ground state.", "In our tests on oxides, the gap in r²SCAN with a U missed measured ones by 0.5 eV on average, and was about as often too wide as too narrow.", "r²SCAN+U can choose the wrong magnetic order, or give one to a crystal that really has none.", "With a U, an order of the d orbitals can distort a crystal far more than it really does."], "caution": "Some of these results are doubtful; see the notes after them.", "values": {"refractive_index_at_long_wavelengths": 2.29, "electronic_permittivity": 5.26, "refractive_index_at_589_nm": 2.55, "refractive_index_at_589_nm_by_polarisation": {"nearly perpendicular to the ab plane": 2.14, "along b": 2.73, "at 5° from a": 2.74}, "birefringence_at_long_wavelengths": 0.42, "birefringence_at_589_nm": 0.599, "abbe_number": null, "onset_of_direct_absorption_at_1_per_μm_eV": 2.31, "onset_above_band_gap_eV": 0.24, "onset_of_direct_absorption_at_10_per_μm_eV": 3.34, "direct_absorption_at_589_nm_per_μm": 0, "efficiency_of_an_ideal_solar_cell_0.5_μm_thick_by_direct_absorption_percent": 14.0}, "structure": {"cell": {"a": 10.076, "b": 5.657, "c": 7.162, "beta": 118.02}, "sites": [["Ba", "2a", 0, 0, 0], ["Ni", "2c", 0, 0, 0.5], ["Ni", "4f", 0.25, 0.25, 0.5], ["Fe", "2d", 0, 0.5, 0.5], ["O", "4i", 0.2361, 0, 0.6626], ["O", "4i", 0.272, 0, 0.3433], ["O", "8j", 0.0395, 0.2377, 0.3478]], "relaxed_in": "r²SCAN+U (U = 2.4 eV on Ni and 2.5 eV on Fe)", "starting_structure": "a calculated one, made by putting other elements into a structure from the Materials Project or the Crystallography Open Database and relaxing it with the learned potential PET-OMat"}, "ground_state": {"method": "r²SCAN+U", "program": "dft", "energy_above_hull_meV_per_atom": 59, "magnetic_order": "antiferromagnetic"}, "notes_on_the_results": {"notes": ["Every transition is moved up by 1.25 eV, which makes the least direct gap 2.31 eV, as in HSE06. The band gap in HSE06 is 2.06 eV, and without phonons nothing is absorbed between the two.", "The transition across r²SCAN+U's least direct gap is weak: its Kane energy 2|p|²/m is 0.10 eV, as a mean over polarisations. The first transition at that point whose mean Kane energy is 1 eV or more lies 1.60 eV higher.", "Some polarisation reaches 1 per μm at 2.31 eV, and at 2.68 eV all of them do, a spread of 0.38 eV. The first polarisation lies at 3° from a and the last at 41° from c, 80° apart.", "Up to 9 eV, the mean ε₂, smoothed by 0.1 eV, has peaks of 1.1 at 2.4 eV, 8.7 at 3.9 eV and 4.8 at 6.4 eV.", "The mean index rises by 0.0489 from 656 to 486 nm, for an Abbe number of 31.7, which doesn't count, since the crystal absorbs at or near those wavelengths.", "Sunlight (AM1.5G) offers 13.2 mA/cm² above the band gap of 2.06 eV, of which a film 500 nm thick on a mirror, with no reflection at its front, absorbs 8.7 by direct transitions. With only the radiative loss of a perfect absorber with that gap, a film's efficiency would be 14.0%. That is as uncertain as the absorption near the edge.", "The shift exceeds the gap that it corrects, so the strength of the absorption near the edge is uncertain. Where that absorption is strong, the index is uncertain too, even at long wavelengths. In a magnet one shift for all transitions is crude, and those within an ion's own shell, which colour many such crystals, are missing.", "The remaining notes are on the crystal's structure and ground state.", "The crystal's relaxation began in space group R-3m with 13 atoms in the primitive cell, and didn't keep that symmetry."]}, "run_times": {"this_property": ["HSE06 single point with band energies (26 atoms, 24 k-points, bands at 4 k-points, spin-polarised): 2.1 min on 16 vCPUs (AMD EPYC).", "r²SCAN+U single point with independent-particle optics, 2 runs (26 atoms, 120 k-points, spin-polarised): 1.9 min (1 k-point for the optics, 84 empty bands) and 40 min (128 empty bands, k·p interpolation between the k-points) on 16 vCPUs (AMD EPYC).", "Together these used 12 vCPU-hours."]}}